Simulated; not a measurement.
{"formula": "Zr3Cu4Si2", "space_group": "P-62m", "property": "core-level shift in X-ray photoemission", "of": {"line": "Si 2p", "reference": "silicon, in space group 227"}, "method": {"name": "r²SCAN without spin–orbit coupling, with a core electron lifted to the Fermi level on one atom in a supercell of 54 atoms, and the valence electrons relaxed (ΔSCF). Our own script subtracts the reference crystal's result", "program": "VASP 6.6.1, with our DFT code and pydefect 0.10.1 for a charged supercell's images", "known_error": "In our tests on 43 lines of metals it missed the measured shifts by 0.3 eV on average, and Pd's and Pt's in intermetallics were about 0.6 too high."}, "notes": ["The reference is counted from its valence band's top, so the shift is higher than it would be from its Fermi level, by up to its gap. The reference's hole is corrected for its periodic images, and that is subtracted with it.", "A positive shift is a higher binding energy than the reference's. The initial-state part is from the level's depth in the ground state, and the screening part is positive where the hole is screened less well than in the reference. Satellites, vibrations and surfaces are left out.", "The level's depth is from the crystal's own cell, and the screening part from two runs of the supercell with the same settings, with the hole and without. There the hole's atom is a species of its own, and the others may have softer PAW files.", "The reference was calculated at its measured structure."], "structure": {"cell": {"a": 6.332, "c": 3.987}, "sites": [["Zr", "3f", 0.4101, 0, 0], ["Cu", "1a", 0, 0, 0], ["Cu", "3g", 0.7539, 0, 0.5], ["Si", "2d", "1/3", "2/3", 0.5]], "relaxed_in": "r²SCAN", "starting_structure": "a measured one from the Crystallography Open Database"}, "values": {"binding_energy_from_the_fermi_level_eV": 98.3, "binding_energy_shift_eV": -0.49, "initial_state_part_eV": -0.18, "screening_part_eV": -0.3, "counted_from": "the Fermi level", "reference_counted_from": "the valence band's top"}, "ground_state": {"method": "r²SCAN", "program": "our DFT code", "energy_above_hull_meV_per_atom": 0, "magnetic_order": "none"}, "run_times": {"this_property": ["Our DFT code, r²SCAN DFPT permittivity and Born charges with their ground state (2 atoms, 9×9×9 k-mesh, further k-points of its own for the field's response): 3 s on 4 vCPUs (AMD EPYC).", "pydefect, image-charge correction: 2 s on 4 vCPUs (AMD EPYC).", "Its runs, timed or not, include those on its reference."]}}